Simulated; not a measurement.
{"formula": "ZrW2O8", "space_group": "P2_13", "property": "large polarons", "method": {"name": "r²SCAN, by Fröhlich's model and Feynman's solution of it, from the band masses, the Born charges and the vibrations at Γ", "program": "dft", "known_error": "In our tests on six simple semiconductors and halides, the electrons' coupling lay within 20% of the value that follows from measurements in five (listed by Devreese, arXiv:cond-mat/0004497) and was half of it in CuCl (whose measured phonon we took from memory), and holes, edges of d or f bands and compounds of Pb, Bi or Po weren't tested."}, "notes": ["Spin–orbit coupling is left out. Where an edge is made of the levels of W, other than s levels, it can change that carrier's mass severalfold, and the other values change with the mass.", "Masses are in electron masses, at the polar phonons' energy from each band edge, and α is the Fröhlich coupling. The model leaves out short-range forces, which can trap a carrier whatever its α.", "Here k is in the reciprocal vectors of the cell that is given.", "The remaining notes are on the crystal's structure and ground state.", "In a wide-gap oxide of Ti, V, Nb, Ta, Mo or W, the gap in r²SCAN is typically 0 to 15% below the measured edge of absorption, by our tests."], "caution": "Some of these results are doubtful; see the notes after them.", "values": {"electron_frohlich_coupling": null, "electron_polaron_binding_meV": null, "electron_polaron_mass_m_e": null, "hole_frohlich_coupling": 7.31, "hole_polaron_binding_meV": null, "hole_polaron_mass_m_e": null, "mean_longitudinal_polar_phonon_meV": 61}, "structure": {"cell": {"a": 9.209}, "sites": [["Zr", "4a", 0.2516, 0.2516, 0.2516], ["W", "4a", 0.5913, 0.5913, 0.5913], ["W", "4a", 0.8497, 0.8497, 0.8497], ["O", "4a", 0.484, 0.484, 0.484], ["O", "4a", 0.7409, 0.7409, 0.7409], ["O", "12b", 0.036, 0.8064, 0.8166], ["O", "12b", 0.0441, 0.3035, 0.188]], "relaxed_in": "r²SCAN", "starting_structure": "a measured one from the Crystallography Open Database"}, "ground_state": {"method": "r²SCAN", "program": "dft", "energy_above_hull_meV_per_atom": 47, "magnetic_order": "none"}, "notes_on_the_results": {"notes": ["ε∞ is 3.38 and ε₀ is 11.5, and 1/ε∞ − 1/ε₀, as a mean over directions, is 0.208. The longitudinal polar modes that screen most lie between 25 and 120 meV. One mean stands for them only roughly.", "Electrons, at a point near k = (0.43, 0, 0): the conductivity mass is 3.5, and α uses ⟨√m⟩² = 4.4, over 2 bands. Summed over the polar modes, α is 7.17, and with a mean phonon of 61 meV the length √(ħ/2mω) is 3.8 Å. The polaron is bound by 508 meV, and its mass is 64. The bands' mixing, which is left out, would make the polaron heavier. By direction and band, the masses run from about 1.1 to 15 or more, so one mass stands for them only roughly. The polaron's binding and mass are unsure, since so strongly coupled a carrier may well trap itself and hop, which a large polaron's model doesn't describe. None of these numbers for the electrons counts as a value, since in some directions their band turns back short of the energy at which its mass is fitted, so that the fitted masses jump from one direction to the next.", "Holes, at R: the conductivity mass is 7.0, and α uses ⟨√m⟩² = 4.6, over 4 bands. Summed over the polar modes, α is 7.31, and with a mean phonon of 61 meV the length √(ħ/2mω) is 3.7 Å. The polaron is bound by 521 meV, and its mass is 130. The bands' mixing, which is left out, would make the polaron heavier. By direction and band, the masses run from about 2.5 to 10 or more, so one mass stands for them only roughly. The polaron's binding and mass count as no value, since so strongly coupled a carrier may well trap itself and hop, which a large polaron's model doesn't describe.", "Each band within 0.12 eV of an edge is calculated out to 0.4 Å⁻¹ from it, and interpolated smoothly between the calculated directions. The conductivity mass is from the carriers' mean squared speed in those bands, by Boltzmann's weights. Their kT is set to two fifths of the phonons' energy, so that a parabolic band's current would be carried at that energy.", "For the coupling and the range of masses, a band is taken as a parabola in each direction, which understates α and the polaron's mass where it flattens further out. Where it doesn't reach the phonons' energy, the parabola is fitted where it comes nearest to that, and is rough. In the coupling, a split-off band counts by its Boltzmann factor at 300 K, or is left out if it's over 0.04 eV away and flat in some direction. A polaron's mass is the conductivity mass times the factor that Feynman's whole solution gives for the ellipsoid that best fits its band.", "The remaining notes are on the crystal's structure and ground state.", "Another structure of this formula, one built by analogy with a form of ZrMo₂O₈, in space group C2/m, lies 5 meV per atom below the crystal."]}, "run_times": {"this_property": ["r²SCAN DFPT Γ-point phonons, permittivity and Born charges with their ground state (44 atoms, 3×3×3 k-mesh): 56 min on 16 vCPUs (Intel Xeon).", "r²SCAN single point with band energies, 2 runs (44 atoms, 3×3×3 k-mesh): 2.5 min (bands at 99 k-points) and 3.0 min (bands at 56 k-points) on 16 vCPUs.", "r²SCAN single point with band energies (44 atoms, 3×3×3 k-mesh, bands at 1 k-point): 25 s on 4 vCPUs (AMD EPYC).", "Together these used 16 vCPU-hours."]}}